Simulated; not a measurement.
{"step": "SiHCl* → SiCl* + H*", "face": "Mo₃Si(110)", "about": "Part of a network of reactions for the thermal atomic layer deposition of Mo3Si on itself. The slab was cut from the crystal at rev-vdW-DF2's lattice (a = 4.891 Å), and is 6.7 Å thick, with its lowest 44% of atoms held and Si outermost. In rev-vdW-DF2 it had the lowest surface energy of 15 endings of 5 low-index faces that aren't polar, each in its smallest cell, at chemical potentials midway between those of the film's equilibria with its two neighbouring solids. In rev-vdW-DF2's tests of this slab with Cl, CO and an adatom, a finer k-mesh than the energies' moved an energy of adsorption by up to 0.008 eV (0.5%), a wider cell (where the site was the same) by 0.005 eV (0.3%), and more held layers by 0.05 eV (3.1%), where the percentages are of those energies' mean size.", "method": "Plane-wave PAW DFT in our DFT code. rev-vdW-DF2 made the structures and vibrations, from starts that learned potentials proposed, and r²SCAN+rVV10, optB88-vdW and RPBE are single points on those structures. optB88-vdW is close kin to rev-vdW-DF2, so their agreement shows little, and RPBE has no dispersion, so it binds large fragments too weakly. A star marks what is adsorbed. Each fragment is alone in its cell on a clean face, where a film that grows is crowded and rough. Energies are electronic, with no zero-point energy unless they say so. The slab is Mo48Si24, with its lowest 32 atoms held, in a cell of 1.35 nm² by 22.5 Å, with a dipole correction. Its k-mesh is 2×2 shifted for structures and 3×3 shifted for energies, which are extrapolated from a Gaussian smearing of 0.2 eV. Each energy had a search for lower electronic states. rev-vdW-DF2's also tested for a magnet, and the other methods have spin only where it found one. Wavenumbers are with the slab held still, so by the reduced mass the stretch of a bond to one of its atoms is too low, by up to about half where that atom is much the lighter. Reactants and products are each at their lowest found, and apart, from runs that aren't among those timed here. Atoms count as bonded within 1.22 times the sum of their covalent radii plus 0.1 Å, and hollows of different stacking aren't told apart.", "search": "The learned potential PET-MAD began 18 scans and 40 guesses with the bonds half made, and refined the lowest, which it also tried at 24 other places. Another learned potential climbed from 32 copies of the lowest tops. DFT tried 3 of the lowest paths, and a lower one may exist. Moves between sites and conformers are taken to be faster than the step. One calculator jumped between all these structures, which is the likely cause of any warning on its trajectory's energy.", "known_errors": ["Against 15 barriers of small molecules on Ru, Rh, Ir and NiAl, derived from measurements (three are those of functionals that match molecular beams, one of them RPBE), the mean absolute error was 0.41 eV (46% of the mean size) in rev-vdW-DF2, 0.50 (55%) in r²SCAN+rVV10, 0.35 (39%) in optB88-vdW and 0.16 (18%) in RPBE. On average rev-vdW-DF2 put the 7 from the gas 0.56 eV (77%) too low, the 5 splittings on the surface 0.29 eV (31%) too low and the 3 recombinations 0.28 eV (22%) too high. In rev-vdW-DF2, 29 differences between them of over 0.2 eV (0.87 on average) were 58% off, and 86% had the right sign. So rev-vdW-DF2 missed our pass mark (0.2 eV and 25%, with differences under 50% off and 85% right in sign). RPBE met it. Trends between faces are barely tested. No measured case had a halogen, a precursor or a large ligand, or was on Mo or a silicide.", "A random 162 steps were searched again on PET-MAD alone, about three times as hard and from another seed. In rev-vdW-DF2 its top was over 0.1 eV lower (about 14% of a typical barrier) in 24, and that much higher in 11. Only 10 of the lower ones were converged saddles that lead to the products, and those were at most 0.5 eV lower.", "As a test of the program alone, VASP made r²SCAN+rVV10 single points on the same structures for 1099 steps of smaller fragments without spin. Its barriers differed from our DFT code's by a mean 0.004 eV (0.6% of their mean size), and by at most 0.03."], "outcome": "The top is a saddle that was converged on DFT's forces, with a negative curvature along its mode. DFT relaxations from its two sides gave the structures before and after it. Those could stop at 0.05 eV/Å, so either may be a shelf and no true minimum.", "top_above_the_reactants_eV": {"rev-vdW-DF2": 0.17, "r²SCAN+rVV10": 0.16, "optB88-vdW": 0.19, "RPBE": 0.18, "range": "0.03 eV, 17% of their mean size (0.03 eV without RPBE)"}, "reaction_energy_eV": {"rev-vdW-DF2": 0.21, "r²SCAN+rVV10": 0.2, "optB88-vdW": 0.26, "RPBE": 0.26, "range": "0.06 eV, 26% of their mean size (0.06 eV without RPBE)", "signs": "agree"}, "rates": {"about": "By transition-state theory, at kT/h over the highest in free energy of the top and the two sides, with no tunnelling, diffusion or count of equivalent paths. Where two fragments meet, a constant is per site, and is to be multiplied by both coverages. The adsorbate's atoms vibrate harmonically on a rigid slab, with imaginary modes and those under 50 cm⁻¹ raised to that, which understates the entropy of what is loosely bound.", "°C": [200, 300, 400], "forward": {"rev-vdW-DF2_zero_point_change_to_the_top_eV": -0.06, "rev-vdW-DF2_prefactor_over_the_top_at_300_°C_per_s": "9.1e+12", "log10_rate_constant_per_s": {"rev-vdW-DF2": [10.8, 11.3, 11.6], "r²SCAN+rVV10": [11.0, 11.4, 11.7], "optB88-vdW": [10.3, 10.8, 11.2], "RPBE": [10.3, 10.8, 11.2], "range": [0.7, 0.6, 0.5], "range_without_RPBE": [0.7, 0.6, 0.5]}}, "backward": "In every method its free energy only falls, so it's at the theory's ceiling of kT/h, about 1e13 per s."}, "in_rev-vdW-DF2": {"apart": {"SiHCl*": "Si to 2 Mo and 2 Si; H to 1 Mo", "H*": "H to 3 Mo", "SiCl*": "Si to 2 Mo and 2 Si"}, "along_the_path": {"before": {"eV_against_the_top_on_the_structures_mesh": -0.17, "parting_Si1–H2_Å": 1.71, "bonded": "Si to 2 Mo and 2 Si; H to 1 Mo"}, "top": {"eV_against_the_top_on_the_structures_mesh": 0.0, "parting_Si1–H2_Å": 2.4, "bonded": "Si to 2 Mo and 2 Si; H to 1 Mo"}, "after": {"eV_against_the_top_on_the_structures_mesh": -0.03, "parting_Si1–H2_Å": 2.76, "bonded": "Si to 2 Mo and 2 Si; H to 1 Mo and 1 Si"}}, "at_the_top": {"bonds_to_the_slab_Å": {"Si1–Mo(s)": [2.46, 2.49], "Si1–Si(s)": [2.49, 2.52], "H2–Mo(s)": [1.77]}, "own_bonds_Å": {"Si1–Cl3": 2.06}, "bader_charge_e": -0.38, "bader_charges_e": {"Si1": 0.63, "H2": -0.28, "Cl3": -0.73}, "work_function_eV": {"clean": 4.7, "with_it": 4.85}, "d_band_centre_of_the_bonded_atoms_when_clean_eV": -0.28, "largest_move_of_a_slab_atom_Å": 0.17, "wavenumbers_cm-1": "450i 57 71 181 209 235 538 578 1640", "structure_Å": "Si1 0.00 0.00 1.36; H2 -0.92 2.21 1.14; Cl3 0.04 0.16 3.41; Mo(s) 0.35 -1.52 -0.54; Mo(s) -0.44 1.63 -0.47; Si(s) -2.05 -0.59 0.01; Si(s) 1.98 0.70 0.01"}}, "notes": ["In rev-vdW-DF2, r²SCAN+rVV10, optB88-vdW, RPBE the top lies below the reactants or the products, so the barrier is only the rise to the higher of those."], "run_times": ["a search for a fragment's poses with the learned potential PET-MAD (75 atoms): 201 s on 16 vCPUs (AMD EPYC).", "a search for a step's saddles with the learned potential PET-MAD (75 atoms): 747 s on 16 vCPUs (AMD EPYC).", "rev-vdW-DF2 search for a saddle and its ends in our DFT code, with the learned potential PET-MAD choosing the steps, 2 runs (75 atoms): 307 to 606 s each on 16 vCPUs (AMD EPYC).", "rev-vdW-DF2 relaxation of a slab in our DFT code (72 atoms): 31 s on 16 vCPUs (AMD EPYC).", "rev-vdW-DF2 single point on a slab in our DFT code, with a search for lower electronic states, 3 runs (72 to 75 atoms): 19 to 348 s each on 16 vCPUs (AMD EPYC).", "r²SCAN+rVV10 single point on a slab in our DFT code, with a search for lower electronic states, 2 runs (72 to 75 atoms): 95 to 203 s each on 16 vCPUs (AMD EPYC).", "optB88-vdW single point on a slab in our DFT code, with a search for lower electronic states, 2 runs (72 to 75 atoms): 30 to 56 s each on 16 vCPUs (AMD EPYC).", "RPBE single point on a slab in our DFT code, with a search for lower electronic states, 2 runs (72 to 75 atoms): 39 to 43 s each on 16 vCPUs (AMD EPYC).", "searches for saddles and their ends with a learned potential, and not DFT (75 atoms): 14 s on one shared H100.", "rev-vdW-DF2 force constants of an adsorbate by finite differences in our DFT code (75 atoms): 296 s on 16 vCPUs (AMD EPYC)."]}